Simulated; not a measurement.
{"what": "the Si 2p and O 1s XPS lines at a defect", "defect": "a dangling bond on Si, backed by one Ge, one O and one Si", "place": "0.6 Å into the Si₀.₇₅Ge₀.₂₅ from interface 1, the upper (001) face of Si₀.₇₅Ge₀.₂₅ under SiO₂", "stack": "HfO₂/SiO₂ on Si₀.₇₅Ge₀.₂₅(001)", "series": ["XPS lines: the dangling bonds of one stack, in a stack of HfO₂/SiO₂ on Si₀.₇₅Ge₀.₂₅(001)", "XPS lines: the dangling bond left at site 102 in a stack of HfO₂/SiO₂ on Si(001), and in stacks of the same bonding, by the channel's share of Ge"], "model": "The clean cell has 289 atoms and is 10.9 × 10.9 Å in the plane. It repeats 16 Å of Si₀.₇₅Ge₀.₂₅, 6 Å of amorphous SiO₂, 10 Å of amorphous HfO₂ and 6 Å of amorphous SiO₂, with no vacuum. The cell is a periodic stack of 16 Å of Si₀.₇₅Ge₀.₂₅(001), at Si's r²SCAN lattice in the plane, and 10 Å of amorphous HfO₂, of about 9.5 g/cm³, with 6 Å of amorphous SiO₂ between them on each side. The alloy is ordered, and its outermost plane on each face is all Si. The channel's two faces have 24 Si–O and 4 Si–H bonds, and 2 Si–Si between their own atoms. The film has just enough oxygen to close every shell. The learned potentials NEP89 and PET-MAD melted the film and cooled it over about 160 ps, with restraints that kept the faces' chosen bonds, the layers and a small dipole, and kept it from crystallising. It was chosen from several such quenches for a clean gap and a weak field in the channel, in r²SCAN, as HfO₂/SiO₂ on Si(001), whose elements were then changed. r²SCAN made and undid 12 defects in it, to let it settle, and relaxed its atoms and its period. A real interface has many local structures, and this is only one model.", "method": "XPS binding energies by ΔSCF in VASP 6.6.1, with plane waves to 420 eV and PAW potentials, in the screened hybrid HSE06, the meta-GGA r²SCAN and the GGA PBEsol, each self-consistent. A binding energy is the total energy with one core electron taken from one atom, less the ground state's, with the atoms held. The valence electrons relax about the hole. The hole is spherical and has no spin, and the other core electrons are frozen, so there are no multiplets, spin–orbit splittings, satellites or widths. The structures were relaxed beforehand in our DFT code's HSE06. The runs have the one k-point (¼, ¼, ¼). The electron leaves the cell, and the hole's periodic images are removed by this study's own solution of Komsa and Pasquarello's model, with the layers' calculated optical permittivities. That leaves a lone hole at its nearest interface, with the thick layer on each side going on for ever, and with any layer of under 8.5 Å between them as it is. No layer has free carriers. The defect has the lowest form that a search found near its site, from starts that were built by rule or proposed by learned potentials. It's named as it was built, and its bonds show what it became. Only a few of the added and near atoms have a hole. Most near ones were picked for a bond to an added atom or for the largest change of their potential in our DFT code, so they aren't typical. Each charge has the spin that a search for lower electronic states found in our DFT code, and keeps it with the hole. Of the charges that stayed at the defect, those given are up to three that HSE06 has lowest as the Fermi level crosses the gap of Si₀.₇₅Ge₀.₂₅, with the one at its top, and the neutral one of a bare O vacancy. None under −4 was tried, and those over +4 only for some impurities and added protons. The defect's own images are removed by that model too, with static permittivities, and its cell is lined up with the clean stack at the far atoms. The PAW files are Ge_d_GW, H, Hf_sv_GW, O and Si_GW. VASP's warning from BRMIX comes once, as a charged cell's run starts from neutral atoms' densities, and is harmless there. Where mixing didn't settle, a run went on by direct minimisation, and any error from FEXCP is that first try's.", "known_errors": "Against measurements, this study's HSE06 values (r²SCAN's at metals) were off on average by 0.32 eV (28.4%) in 55 shifts of atoms at interfaces or defects (with the right sign in 50 of the 51 of 0.3 eV or more), 0.33 eV (12.1%) in 16 shifts between layers (with the right sign in 16 of the 16 of 0.3 eV or more) and 0.42 eV (42% of a typical shift of 1 eV) in 38 lines counted from another element's or from a metal's Fermi level. Our marks are 25% with nine right signs in ten for each of the first two groups, and 0.5 eV for the third. By those, the first misses. Without GeO₂'s values, whose miss led us to change Ge's PAW file, the first group was 0.29 eV (26.6%) off, and the first misses. 49 more measured values have no calculated one. A measured peak's assignment to a bonding is itself often inferred, and some were measured on another shell, as Ga's and Ge's 3d. Of the shifts in the first two groups, Si's 36 were 0.20 eV (10.8%) off; O's 12 were 0.50 eV (32.1%) off. As a test of the frozen core, HSE06's shifts between gas molecules were set against all-electron ΔSCF in PySCF: Si 2p was, on average over 5 shifts, 0.26 eV (12%) too large; O 1s was, on average over 15 shifts, 0.02 eV (1%) off. In r²SCAN, a cell of twice the area moved six shifts in three clean stacks by up to 0.04 eV (4% of a shift of 1 eV), and a 4 × 4 mesh of k-points by up to 0.01. A shift between two layers includes this model's interface dipole. Its error can only be judged from the band offsets, which have the functional's own error too. In our DFT code's HSE06 its barrier for holes from amorphous HfO₂ into amorphous SiO₂, as a mean over its interfaces, is 0.54 eV (53%) under the median of 2 laboratories' measurements. Over this study's defects the size checks average 0.02, 0.03 and 0.07 eV at charges 0, ±1 and ±2 (about 9, 3 and 6% of the initial-state changes), though far-reaching forms have none. At ±3 and ±4, where few have one, the correction for the defect's images averages 0.4 eV (25%). No higher charge has one, so those are the least sure. ", "notes": ["An unpaired electron splits the lines of the atoms that it lies on, and the values are of the mean.", "A hole and its periodic images can pull an empty level under the filled ones, and the lowest state then has electrons in that level, which sudden photoemission need not put there. Where that happened or was likely, or the run didn't settle, the value is instead that of the state which direct minimisation reaches from the ground state's orbitals, with no empty bands, of which VASP warns. That is so in r²SCAN and PBEsol for O212 in the clean stack, O247 in the clean stack and O142 in the clean stack.", "No value is given where it wasn't run, as r²SCAN's hole had drawn electrons into an empty level. That is so in HSE06 for Si91 in charge +1 and Si91 in charge 0.", "No value is given where the hole pulls an empty level under the filled ones, and draws electrons into it, which sudden photoemission need not do. That is so in r²SCAN and PBEsol for Si91 in charge +1, O97 in charge +1 and Si91 in charge 0."], "conventions": "A shift is positive where the binding energy is higher, and counts from a layer's mean line in the clean stack: Si 2p from that of the Si₀.₇₅Ge₀.₂₅ and O 1s from that of the amorphous SiO₂ between interfaces 1 and 2. A mean line is that of the layer's regular inner atoms, with their mean initial state and the mean screening of up to three of them. A shift's initial-state part is that of the core's Kohn–Sham level in the ground state, and its final-state part is the rest, which comes from how the hole is screened. Each binding energy is calculated as a difference from the same line in a gas, and put on an absolute scale by the measured Si 2p at 107.3 eV in SiH₄ (as given in Ozaki, arXiv:1607.05544, 2016) and O 1s at 539.9 eV in H₂O (as given in Huang, J. Chem. Theory Comput., 20, 7990, 2024). A shift uses no measured value. The valence edge of Si₀.₇₅Ge₀.₂₅ is its bulk's, at the layer's middle in the clean stack, in each functional's own bands, and a crystal's includes spin–orbit coupling. Its distance from this cell's last filled level is our DFT code's, with r²SCAN's for PBEsol. A measurement from the Fermi level is higher by that level's height over the edge. An IAO charge is an atom's charge in our DFT code's intrinsic atomic orbitals, in HSE06, without the hole. Atoms keep their numbers in the clean stack. A depth counts from the plane that divides two layers, which an interface's own atoms can lie on either side of. Interface 1 is the upper (001) face of Si₀.₇₅Ge₀.₂₅ under SiO₂. Interface 2 is the first interface of SiO₂ with HfO₂. Interface 3 is the second interface of SiO₂ with HfO₂. Interface 4 is the lower (001) face of Si₀.₇₅Ge₀.₂₅ under SiO₂. Added atoms follow the last. A change is an atom's binding energy with the defect, less its own in the clean stack. Places in Å count from the defect's centre, with z across the layers. A size check is what a cell of twice the area, relaxed again, would add to a line's initial-state part, going by the potential at that atom in our DFT code's HSE06. The values don't include it.", "mean_lines_of_the_clean_stack": [{"line": "Si 2p", "layer": "Si₀.₇₅Ge₀.₂₅", "inner_atoms": 48, "of_which_a_hole_counts_in_the_mean": 1, "shift_eV": "the zero", "Si 2p binding energy from the valence edge of Si₀.₇₅Ge₀.₂₅, eV": {"HSE06": 99.41, "r²SCAN": 99.54, "PBEsol": 99.83}, "standard_deviation_of_their_initial_state_shifts_in_PBEsol_eV": 0.08, "slope_of_the_layer's_initial_state_shifts_along_z_in_PBEsol_eV_per_nm": 0.04, "part of the line that is screening by the other layers, in the continuum model, eV": 0.02}, {"line": "Si 2p", "layer": "amorphous SiO₂ between interfaces 1 and 2", "inner_atoms": 9, "of_which_a_hole_counts_in_the_mean": 3, "shift_eV": {"HSE06": 3.74, "r²SCAN": 3.82, "PBEsol": 3.44}, "Si 2p binding energy from the valence edge of Si₀.₇₅Ge₀.₂₅, eV": {"HSE06": 103.14, "r²SCAN": 103.36, "PBEsol": 103.27}, "standard_deviation_of_their_initial_state_shifts_in_PBEsol_eV": 0.21, "slope_of_the_layer's_initial_state_shifts_along_z_in_PBEsol_eV_per_nm": -0.34, "part of the line that is screening by the other layers, in the continuum model, eV": -0.55}, {"line": "O 1s", "layer": "amorphous SiO₂ between interfaces 1 and 2", "inner_atoms": 14, "of_which_a_hole_counts_in_the_mean": 3, "shift_eV": "the zero", "O 1s binding energy from the valence edge of Si₀.₇₅Ge₀.₂₅, eV": {"HSE06": 532.23, "r²SCAN": 532.53, "PBEsol": 532.67}, "standard_deviation_of_their_initial_state_shifts_in_PBEsol_eV": 0.16, "slope_of_the_layer's_initial_state_shifts_along_z_in_PBEsol_eV_per_nm": -0.34, "part of the line that is screening by the other layers, in the continuum model, eV": -0.55}, {"line": "O 1s", "layer": "amorphous HfO₂", "inner_atoms": 27, "of_which_a_hole_counts_in_the_mean": 3, "shift_eV": {"HSE06": -1.34, "r²SCAN": -1.39, "PBEsol": -1.31}, "O 1s binding energy from the valence edge of Si₀.₇₅Ge₀.₂₅, eV": {"HSE06": 530.89, "r²SCAN": 531.14, "PBEsol": 531.36}, "standard_deviation_of_their_initial_state_shifts_in_PBEsol_eV": 0.23, "slope_of_the_layer's_initial_state_shifts_along_z_in_PBEsol_eV_per_nm": 0.02, "part of the line that is screening by the other layers, in the continuum model, eV": 0.01}, {"line": "Si 2p", "layer": "amorphous SiO₂ between interfaces 3 and 4", "inner_atoms": 8, "of_which_a_hole_counts_in_the_mean": 3, "shift_eV": {"HSE06": 3.93, "r²SCAN": 4.02, "PBEsol": 3.61}, "Si 2p binding energy from the valence edge of Si₀.₇₅Ge₀.₂₅, eV": {"HSE06": 103.34, "r²SCAN": 103.55, "PBEsol": 103.44}, "standard_deviation_of_their_initial_state_shifts_in_PBEsol_eV": 0.53, "slope_of_the_layer's_initial_state_shifts_along_z_in_PBEsol_eV_per_nm": -0.11, "part of the line that is screening by the other layers, in the continuum model, eV": -0.56}, {"line": "O 1s", "layer": "amorphous SiO₂ between interfaces 3 and 4", "inner_atoms": 16, "of_which_a_hole_counts_in_the_mean": 3, "shift_eV": {"HSE06": 0.05, "r²SCAN": 0.04, "PBEsol": 0.03}, "O 1s binding energy from the valence edge of Si₀.₇₅Ge₀.₂₅, eV": {"HSE06": 532.28, "r²SCAN": 532.57, "PBEsol": 532.7}, "standard_deviation_of_their_initial_state_shifts_in_PBEsol_eV": 0.33, "slope_of_the_layer's_initial_state_shifts_along_z_in_PBEsol_eV_per_nm": -0.11, "part of the line that is screening by the other layers, in the continuum model, eV": -0.55}], "the_same_atoms_in_the_clean_stack": [{"atom": "Si91", "place": "0.6 Å into the Si₀.₇₅Ge₀.₂₅ from interface 1", "bonds_angstrom": {"H102": 1.477, "O97": 1.66, "Si88": 2.32, "Ge81": 2.339}, "iao_charge": 0.69, "Si 2p shift, eV": {"HSE06": 0.95, "r²SCAN": 1.0, "PBEsol": 0.85}, "parts_of_PBEsol's_shift_eV": {"initial_state": 0.25, "final_state": 0.6}}, {"atom": "O97", "place": "0.1 Å into the Si₀.₇₅Ge₀.₂₅ from interface 1", "bonds_angstrom": {"Si94": 1.649, "Si91": 1.66}, "bond_angles_degrees": [144], "iao_charge": -0.89, "O 1s shift, eV": {"HSE06": -1.02, "r²SCAN": -0.99, "PBEsol": -0.98}, "parts_of_PBEsol's_shift_eV": {"initial_state": 0.07, "final_state": -1.05}}], "with_the_defect": [{"charge": "+1", "net_spin_moment_mu_B": 0, "Fermi levels at which our DFT code's HSE06 has it lowest of the charges that stayed at the defect, in eV over the valence edge of Si₀.₇₅Ge₀.₂₅ where that layer comes nearest, in a gap of 0.91 eV": [0.0, 0.27], "place": "0.9 Å into the Si₀.₇₅Ge₀.₂₅ from interface 1", "atoms_with_a_hole": [{"atom": "Si91", "which": "0.0 Å from the defect's centre", "place": "0.9 Å into the Si₀.₇₅Ge₀.₂₅ from interface 1", "bonds_angstrom": {"O97": 1.608, "Si88": 2.286, "Ge81": 2.311}, "bond_angles_degrees": [114, 115, 123], "iao_charge": 0.85, "size_check_eV": -0.03}, {"atom": "O97", "which": "1.6 Å from the defect's centre", "place": "0.2 Å into the Si₀.₇₅Ge₀.₂₅ from interface 1", "bonds_angstrom": {"Si91": 1.608, "Si94": 1.679}, "bond_angles_degrees": [139], "iao_charge": -0.86, "O 1s shift, eV": {"HSE06": -0.36}, "change_eV": {"HSE06": 0.66}, "size_check_eV": -0.01}], "near_atoms_angstrom": {"Si91": [0.0, 0.0, 0.0], "O97": [-0.99, -1.02, 0.75], "Si88": [-1.0, 1.87, -0.84], "Ge81": [1.83, -1.0, -1.0], "Si94": [-2.11, -2.21, 0.38], "O129": [-0.56, 0.85, 3.11], "Ge80": [-2.39, 0.37, -2.21], "Ge73": [0.33, -2.41, -2.33], "O272": [1.27, -1.09, 3.26], "Si96": [-2.48, 2.78, 0.76], "Si75": [0.41, 3.13, -2.25], "Si70": [-1.0, -0.96, -3.63], "Si90": [2.85, -2.61, 0.36], "Si217": [-0.18, -0.57, 3.84], "Si76": [3.18, 0.51, -2.21], "Si85": [-3.78, -0.98, -0.75], "Si86": [-0.96, -3.8, -0.85]}, "PBEsol's initial-state changes of the near atoms' lines, with no hole, eV": {"Si91 2p": 1.4, "O97 1s": 0.8, "Si88 2p": 0.62, "Ge81 2p": 0.66, "Si94 2p": 0.35, "O129 1s": 0.29, "Ge80 2p": 0.41, "Ge73 2p": 0.43, "O272 1s": 0.19, "Si96 2p": 0.34, "Si75 2p": 0.3, "Si70 2p": 0.3, "Si90 2p": 0.36, "Si217 2p": 0.16, "Si76 2p": 0.32, "Si85 2p": 0.27, "Si86 2p": 0.26}}, {"charge": "0", "net_spin_moment_mu_B": 1, "hirshfeld_spins_in_dft's_HSE06": {"Si91": 0.55}, "Fermi levels at which our DFT code's HSE06 has it lowest of the charges that stayed at the defect, in eV over the valence edge of Si₀.₇₅Ge₀.₂₅ where that layer comes nearest, in a gap of 0.91 eV": [0.27, 0.91], "place": "0.6 Å into the Si₀.₇₅Ge₀.₂₅ from interface 1", "atoms_with_a_hole": [{"atom": "Si91", "which": "0.0 Å from the defect's centre", "place": "0.6 Å into the Si₀.₇₅Ge₀.₂₅ from interface 1", "bonds_angstrom": {"O97": 1.659, "Si88": 2.324, "Ge81": 2.35}, "bond_angles_degrees": [107, 107, 112], "iao_charge": 0.54, "size_check_eV": 0.01}, {"atom": "O97", "which": "1.7 Å from the defect's centre", "place": "0.1 Å into the Si₀.₇₅Ge₀.₂₅ from interface 1", "bonds_angstrom": {"Si94": 1.646, "Si91": 1.659}, "bond_angles_degrees": [148], "iao_charge": -0.89, "O 1s shift, eV": {"HSE06": -1.17, "r²SCAN": -1.14, "PBEsol": -1.14}, "parts_of_PBEsol's_shift_eV": {"initial_state": 0.07, "final_state": -1.21}, "change_eV": {"HSE06": -0.15, "r²SCAN": -0.15, "PBEsol": -0.15}, "parts_of_PBEsol's_change_eV": {"initial_state": 0.0, "final_state": -0.15}, "size_check_eV": 0.0}], "near_atoms_angstrom": {"Si91": [0.0, 0.0, 0.0], "O97": [-1.12, -1.13, 0.48], "Si88": [-1.14, 1.64, -1.18], "Ge81": [1.57, -1.11, -1.35], "O129": [-0.79, 0.71, 2.85], "Si94": [-2.22, -2.27, 0.03], "O272": [1.09, -1.23, 2.94], "Si217": [-0.36, -0.72, 3.51], "Ge80": [-2.55, 0.27, -2.57], "Ge73": [0.17, -2.54, -2.7], "Si96": [-2.63, 2.63, 0.36], "Si90": [2.65, -2.71, -0.04], "O101": [3.1, -1.94, 1.32], "Si76": [2.98, 0.33, -2.56], "O107": [-1.98, 2.86, 1.85], "Si75": [0.21, 2.97, -2.58], "Si175": [-1.07, 2.29, 3.08]}, "PBEsol's initial-state changes of the near atoms' lines, with no hole, eV": {"Si91 2p": 0.14, "O97 1s": 0.0, "Si88 2p": 0.05, "Ge81 2p": 0.06, "O129 1s": 0.08, "Si94 2p": -0.04, "O272 1s": 0.03, "Si217 2p": 0.03, "Ge80 2p": 0.0, "Ge73 2p": 0.02, "Si96 2p": -0.02, "Si90 2p": -0.01, "O101 1s": 0.0, "Si76 2p": 0.01, "O107 1s": 0.0, "Si75 2p": 0.0, "Si175 2p": 0.01}}], "median minutes for one hole on 32 CPUs, with each functional starting from the last one's orbitals": {"PBEsol": 16.0, "r²SCAN": 13.1, "HSE06": 79.4}, "run_times": ["single points of the ground state in VASP, in PBEsol, then r²SCAN, then HSE06, 3 runs (288 to 289 atoms): 5,301 to 13,978 s each on 32 vCPUs (AMD EPYC, Intel Xeon).", "single points with a core hole in VASP, in PBEsol, then r²SCAN, then HSE06, 20 runs (288 to 289 atoms): 3,864 to 11,655 s each on 32 vCPUs (AMD EPYC, Intel Xeon).", "single points with a core hole and no empty bands in VASP, from PBEsol's ground state, in PBEsol, then r²SCAN, 4 runs (288 to 289 atoms): 1,570 to 3,064 s each on 32 vCPUs (AMD EPYC, Intel Xeon).", "single points with a core hole in VASP, in PBEsol, then r²SCAN, 2 runs (288 atoms): 2,164 to 4,169 s each on 32 vCPUs (AMD EPYC)."]}